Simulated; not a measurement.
{"formula": "Sc6GeS5", "space_group": "C2/m", "property": "plasma frequency and Fermi velocity", "method": {"name": "r²SCAN", "program": "The DFT code and BoltzTraP2 26.3.1", "known_error": "In our tests on 28 metals, its plasma frequencies missed the measured ones by 13% in the median and were mostly too high, most of all in the magnets Fe and FeSn, at 1.7 and 2.6 times the measured."}, "notes": ["BoltzTraP2 interpolated the bands from 5414 irreducible k-points. The sums over the Fermi surface are at 300 K, without spin–orbit coupling. The plasma frequency is Drude's, unscreened. All electrons are taken to have one mean free path λ, which isn't calculated. Correlations that make electrons heavier are left out."], "values": {"plasma_frequency_eV": 4.81, "rms_fermi_velocity_1e5_m_per_s": 5.98, "resistivity_times_mean_free_path_1e-16_ohm_m2": 13.5, "lowest_plasma_frequency_eV": 4.66, "highest_plasma_frequency_eV": 5.01, "resistivity_times_mean_free_path_along_best_axis_1e-16_ohm_m2": 12.6, "resistivity_times_mean_free_path_along_worst_axis_1e-16_ohm_m2": 14.2}, "structure": {"cell": {"a": 6.452, "b": 11.171, "c": 6.451, "beta": 109.49}, "sites": [["Sc", "4i", 0.25, 0, 0.7514], ["Sc", "8j", 0.2507, 0.3341, 0.7507], ["Ge", "2a", 0, 0, 0], ["S", "2d", 0, 0.5, 0.5], ["S", "4g", 0, 0.3332, 0], ["S", "4h", 0, 0.1674, 0.5]], "relaxed_in": "r²SCAN", "starting_structure": "a calculated one from the Alexandria database"}, "ground_state": {"method": "r²SCAN", "program": "dft", "energy_above_hull_meV_per_atom": 7, "magnetic_order": "none"}, "notes_on_the_results": {"notes": ["The plasma frequency is 5.01 eV at 13° from [101], 4.75 along b and 4.66 at 13° from [10−1], with a root mean square of 4.81. On their own k-mesh, these sums have 0.45 states per eV and atom at the Fermi level.", "The resistivity times λ is 12.6 × 10⁻¹⁶ Ω m² at 13° from [101], 13.7 along b and 14.2 at 13° from [10−1], with a harmonic mean of 13.5."]}, "run_times": {"this_property": ["r²SCAN single point with band energies, 11 runs (12 atoms, 6×6×6 k-mesh): from 11 s (bands at 100 k-points) to 64 s (bands at 1,805 k-points) on 16 vCPUs (AMD EPYC), summing to 5.7 min.", "BoltzTraP2, band interpolation and Boltzmann transport, 4 runs (12 atoms, 6 bands): from 6 s (100 irreducible k-points) to 21 s (1,957 irreducible k-points) on 4 vCPUs, summing to 44 s.", "BoltzTraP2, band interpolation and Boltzmann transport (12 atoms, 6 bands, 5,414 irreducible k-points): 72 s on 32 vCPUs (AMD EPYC).", "Together these used 2.2 vCPU-hours."]}}